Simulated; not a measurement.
{"fragment": "cyclo[CH2CH2CH2CH2CH2CH2CH2CH2]", "formula": "C8H16", "face": "PtSi(011)", "about": "Part of a network of reactions for the thermal atomic layer deposition of PtSi on itself. The slab was cut from the crystal at rev-vdW-DF2's lattice (a = 5.657, b = 3.626, c = 5.967 Å), and is 8.2 Å thick, with its lowest 50% of atoms held and Si outermost. In rev-vdW-DF2 it had the lowest surface energy of 37 endings of 9 low-index faces that aren't polar, each in its smallest cell, at chemical potentials midway between those of the film's equilibria with its two neighbouring solids. In rev-vdW-DF2's tests of this slab with Cl, CO and an adatom, a finer k-mesh than the energies' moved an energy of adsorption by up to 0.02 eV (1.4%), and more held layers by 0.11 eV (9.7%), where the percentages are of those energies' mean size.", "method": "Plane-wave PAW DFT. rev-vdW-DF2 made the structures and vibrations, from starts that learned potentials proposed, and r²SCAN+rVV10, optB88-vdW and RPBE are single points on those structures. optB88-vdW is close kin to rev-vdW-DF2, so their agreement shows little, and RPBE has no dispersion, so it binds large fragments too weakly. A star marks what is adsorbed. Each fragment is alone in its cell on a clean face, where a film that grows is crowded and rough. Energies are electronic, with no zero-point energy unless they say so. The slab is Pt48Si48, with its lowest 48 atoms held, in a cell of 1.58 nm² by 27.5 Å, with a dipole correction. Its k-mesh is 2×2 shifted for structures and 2×2 shifted for energies, which are extrapolated from a Gaussian smearing of 0.2 eV. Each energy had a search for lower electronic states. rev-vdW-DF2's also tested for a magnet, and the other methods have spin only where it found one. Free molecules and solids were relaxed in rev-vdW-DF2 too, in cells and meshes of their own, and each method has one cutoff for them and the slab. Atoms count as bonded within 1.22 times the sum of their covalent radii plus 0.1 Å, and hollows of different stacking aren't told apart. Wavenumbers are with the slab held still, so by the reduced mass the stretch of a bond to one of its atoms is too low, by up to about half where that atom is much the lighter.", "search": "The learned potential PET-MAD relaxed 112 starts, which were made by docking it at random sites. It then tried 96 changes to the lowest. Another learned potential relaxed 144 more starts. DFT relaxed 5 of the proposed structures.", "known_errors": ["Against 9 binding energies of H, O and small molecules on Ru, Rh and Ir, derived from measurements, the mean absolute error was 0.33 eV (29% of the mean size) in rev-vdW-DF2, 0.49 (43%) in r²SCAN+rVV10, 0.33 (29%) in optB88-vdW and 0.29 (25%) in RPBE. In rev-vdW-DF2, all of them were too strong. RPBE's error is mostly that of NH₃ and two alkanes, which it binds too weakly or not at all. In rev-vdW-DF2, 7 differences between them of over 0.2 eV (0.61 on average) were 25% off, and 100% had the right sign. So rev-vdW-DF2 missed our pass mark (0.2 eV and 25%, with differences under 50% off and 85% right in sign). Trends between faces are barely tested. No measured case had a halogen, a precursor or a large ligand, or was on Mo or a compound.", "A random 75 early fragments were searched again, about three times as hard and from another seed. In rev-vdW-DF2 that found a state over 0.1 eV lower (3% of a mean formation energy) in 6 of them, by at most 0.8 eV. The larger ones among them had had about 50 to 65 starts on PET-MAD, where later ones have 112."], "adsorption_energy_eV": {"reaction": "cyclo[CH2CH2CH2CH2CH2CH2CH2CH2](g) → cyclo[CH2CH2CH2CH2CH2CH2CH2CH2]*", "rev-vdW-DF2": -0.58, "r²SCAN+rVV10": -0.65, "optB88-vdW": -0.74, "RPBE": 0.34, "range": "1.08 eV, 187% of their mean size (0.16 eV without RPBE)", "signs": "differ, but only by RPBE's"}, "formation_energy_eV": {"reaction": "8 CH4(g) → cyclo[CH2CH2CH2CH2CH2CH2CH2CH2]* + 8 H2(g)", "rev-vdW-DF2": 4.88, "r²SCAN+rVV10": 5.53, "optB88-vdW": 4.73, "RPBE": 7.14, "range": "2.41 eV, 43% of their mean size (0.80 eV without RPBE)", "signs": "agree"}, "desorption": {"about": "Whole, by detailed balance with an ideal gas, assuming that every collision sticks with no barrier, on 15 sites a nm². It may react sooner. The adsorbate's atoms vibrate harmonically on a rigid slab, with imaginary modes and those under 50 cm⁻¹ raised to that, which understates the entropy of what is loosely bound.", "°C": [200, 300, 400], "rev-vdW-DF2_zero_point_change_on_adsorbing_eV": -0.01, "free_energy_of_adsorption_at_10_Pa_eV": {"rev-vdW-DF2": [0.64, 0.88, 1.13], "r²SCAN+rVV10": [0.57, 0.81, 1.05], "optB88-vdW": [0.49, 0.73, 0.97]}, "log10_rate_constant_per_s": {"rev-vdW-DF2": [10.7, 11.6, 12.2], "r²SCAN+rVV10": [9.9, 11.0, 11.7], "optB88-vdW": [9.1, 10.3, 11.1], "range": [1.6, 1.3, 1.1]}, "unbound_at_this_structure_or_too_weakly_bound_for_a_rate_in": ["RPBE"]}, "in_rev-vdW-DF2": {"bonded": "no bond to the slab", "bonds_to_the_slab_Å": "none, and the nearest contact is 2.87 Å", "own_bonds_Å": {"C1–C4": 1.54, "C4–C7": 1.54, "C7–C10": 1.54, "C10–C13": 1.54, "C13–C16": 1.54, "C16–C19": 1.54, "C1–C22": 1.53, "C19–C22": 1.53}, "bader_charge_e": -0.06, "bader_charges_e": {"C1": 0.04, "C4": 0.04, "C7": 0.04, "C10": 0.05, "C13": 0.04, "C16": 0.03, "C19": 0.04, "C22": 0.05}, "work_function_eV": {"clean": 5.07, "with_it": 4.93}, "largest_move_of_a_slab_atom_Å": 0.03, "wavenumbers_cm-1": "26 31 46 48 54 64 140 208 210 246 288 323 358 437 468 509 688 745 752 785 790 836 855 935 939 955 968 1031 1068 1076 1088 1101 1116 1149 1201 1214 1236 1242 1269 1276 1309 1323 1326 1329 1330 1347 1350 1354 1415 1415 1423 1425 1428 1433 1450 1453 2863 2869 2876 2899 2910 2914 2917 2920 2925 2933 2940 2943 2947 2950 2953 2957", "poses_and_their_eV_above_it_on_the_structures_mesh": [["no bond to the slab", 0.0], ["no bond to the slab", 0.02]], "structure_Å": "C1 0.00 0.00 3.44; H2 0.78 -0.24 2.70; H3 0.47 0.72 4.14; C4 -1.16 0.71 2.73; H5 -0.79 1.69 2.39; H6 -1.42 0.17 1.80; C7 -2.43 0.91 3.58; H8 -2.17 0.92 4.65; H9 -2.84 1.91 3.37; C10 -3.57 -0.09 3.33; H11 -4.45 0.25 3.89; H12 -3.85 -0.02 2.26; C13 -3.34 -1.58 3.64; H14 -3.11 -1.70 4.72; H15 -4.31 -2.08 3.49; C16 -2.28 -2.29 2.78; H17 -2.64 -3.29 2.51; H18 -2.18 -1.76 1.82; C19 -0.89 -2.45 3.44; H20 -0.16 -2.75 2.66; H21 -0.95 -3.31 4.13; C22 -0.34 -1.26 4.23; H23 0.57 -1.60 4.75; H24 -1.05 -1.01 5.04"}, "run_times": ["a search for a fragment's poses with the learned potential PET-MAD (120 atoms): 855 s on 16 vCPUs (Intel Xeon).", "relaxations with a learned potential, and not DFT (120 atoms): 27 s on one shared H100.", "rev-vdW-DF2 relaxation of a slab, 6 runs (96 to 120 atoms): 43 to 436 s each on 16 vCPUs (AMD EPYC, Intel Xeon).", "rev-vdW-DF2 single point on a slab, with a search for lower electronic states, 3 runs (96 to 120 atoms): 36 to 480 s each on 16 vCPUs (AMD EPYC, Intel Xeon).", "r²SCAN+rVV10 single point on a slab, with a search for lower electronic states, 2 runs (96 to 120 atoms): 139 to 197 s each on 16 vCPUs (AMD EPYC).", "optB88-vdW single point on a slab, with a search for lower electronic states, 2 runs (96 to 120 atoms): 39 to 67 s each on 16 vCPUs (AMD EPYC, Intel Xeon).", "RPBE single point on a slab, with a search for lower electronic states, 2 runs (96 to 120 atoms): 25 to 53 s each on 16 vCPUs (AMD EPYC, Intel Xeon).", "rev-vdW-DF2 force constants of an adsorbate by finite differences in the DFT code, 4 runs (120 atoms): 819 to 2,188 s each on 16 vCPUs (AMD EPYC, Intel Xeon)."]}